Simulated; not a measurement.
{"formula": "Cs2AgNbS4", "space_group": "Fddd", "property": "infrared spectrum", "method": {"name": "r²SCAN+rVV10, from the harmonic vibrations at Γ and the Born charges, with the response to a field in r²SCAN", "program": "dft", "known_error": "In our tests of r²SCAN on 200 measured infrared and Raman lines of 41 crystals, half of the frequencies were within 1.6% and nine in ten within 7%, soft ones worst, but no intensity was compared with a measurement."}, "notes": ["By symmetry, the optical modes are 4Ag + 6B1g + 7B2g + 7B3g, seen in Raman spectra alone; 5B1u + 6B2u + 6B3u, seen in infrared spectra alone; and 4Au, seen in neither.", "Only a few kinds of bond are examined in naming a mode's motion, so it may also stretch others.", "The lines are at their harmonic, transverse frequencies. Stability away from Γ wasn't calculated. Intensities are areas, averaged over directions and for a mole of the formula as it's written. A relative one has the largest as 100, and is null where symmetry forbids the line. Brackets give the direction of the field that is absorbed. Only the main shares of the kinetic energy are given.", "The remaining notes are on the crystal's structure and ground state.", "r²SCAN+rVV10 puts Cu's and Ag's filled d levels too high, so such a compound's gap is typically 0.6 to 1.1 eV too narrow, and can close."], "caution": "Some of these results are doubtful; see the notes after them.", "values": {"infrared_active_lines": 17, "strongest_line_cm-1": 414, "its_intensity_km_per_mol": 495, "total_intensity_km_per_mol": 1233, "highest_polar_longitudinal_frequency_cm-1": 440, "lines": [{"frequency_cm-1": 16, "symmetry": "B3g", "relative_intensity": null, "raman_active": true, "kinetic_energy": "Cs 72%, S 16%"}, {"frequency_cm-1": 24, "symmetry": "B2g", "relative_intensity": null, "raman_active": true, "kinetic_energy": "Ag 33%, Cs 28%, S 23%"}, {"frequency_cm-1": 30, "symmetry": "B3g", "relative_intensity": null, "raman_active": true, "kinetic_energy": "Cs 38%, S 26%, Ag 19%"}, {"frequency_cm-1": 40, "symmetry": "B2g", "relative_intensity": null, "raman_active": true, "kinetic_energy": "Cs 97%"}, {"frequency_cm-1": 41, "symmetry": "B2u (∥ b)", "relative_intensity": 1, "raman_active": false, "kinetic_energy": "Cs 84%"}, {"frequency_cm-1": 42, "symmetry": "B3u (∥ a)", "relative_intensity": 2, "raman_active": false, "kinetic_energy": "Cs 83%"}, {"frequency_cm-1": 43, "symmetry": "B1g", "relative_intensity": null, "raman_active": true, "kinetic_energy": "Ag 78%"}, {"frequency_cm-1": 53, "symmetry": "B1u (∥ c)", "relative_intensity": 0, "raman_active": false, "kinetic_energy": "Ag 69%, Cs 21%"}, {"frequency_cm-1": 59, "symmetry": "B1g", "relative_intensity": null, "raman_active": true, "kinetic_energy": "Cs 90%"}, {"frequency_cm-1": 62, "symmetry": "Ag", "relative_intensity": null, "raman_active": true, "kinetic_energy": "Cs 99%"}, {"frequency_cm-1": 68, "symmetry": "B2u (∥ b)", "relative_intensity": 0, "raman_active": false, "kinetic_energy": "Ag 58%, Cs 35%"}, {"frequency_cm-1": 70, "symmetry": "Au", "relative_intensity": null, "raman_active": false, "kinetic_energy": "Cs 99%"}, {"frequency_cm-1": 70, "symmetry": "B2g", "relative_intensity": null, "raman_active": true, "kinetic_energy": "Ag 55%, Cs 32%"}, {"frequency_cm-1": 71, "symmetry": "B3u (∥ a)", "relative_intensity": 4, "raman_active": false, "kinetic_energy": "Cs 65%"}, {"frequency_cm-1": 75, "symmetry": "B3g", "relative_intensity": null, "raman_active": true, "kinetic_energy": "Cs 75%"}, {"frequency_cm-1": 82, "symmetry": "B3u (∥ a)", "relative_intensity": 0, "raman_active": false, "kinetic_energy": "S 93%"}, {"frequency_cm-1": 84, "symmetry": "B1g", "relative_intensity": null, "raman_active": true, "kinetic_energy": "S 46%, Nb 42%"}, {"frequency_cm-1": 85, "symmetry": "B2g", "relative_intensity": null, "raman_active": true, "kinetic_energy": "Cs 41%, S 33%, Nb 25%"}, {"frequency_cm-1": 85, "symmetry": "B1u (∥ c)", "relative_intensity": 11, "raman_active": false, "kinetic_energy": "Cs 34%, S 33%, Nb 31%"}, {"frequency_cm-1": 85, "symmetry": "B2u (∥ b)", "relative_intensity": 11, "raman_active": false, "kinetic_energy": "Cs 35%, S 34%, Nb 28%"}, {"frequency_cm-1": 87, "symmetry": "B3g", "relative_intensity": null, "raman_active": true, "kinetic_energy": "S 85%"}, {"frequency_cm-1": 151, "symmetry": "B3u (∥ a)", "relative_intensity": 4, "raman_active": false, "kinetic_energy": "Ag 57%, Nb 22%, S 21%"}, {"frequency_cm-1": 152, "symmetry": "B3g", "relative_intensity": null, "raman_active": true, "kinetic_energy": "Ag 56%, Nb 23%, S 21%"}, {"frequency_cm-1": 155, "symmetry": "B1g", "relative_intensity": null, "raman_active": true, "kinetic_energy": "S 80%, Nb 18%"}, {"frequency_cm-1": 155, "symmetry": "B1u (∥ c)", "relative_intensity": 0, "raman_active": false, "kinetic_energy": "S 81%, Nb 17%"}, {"frequency_cm-1": 158, "symmetry": "B2u (∥ b)", "relative_intensity": 0, "raman_active": false, "kinetic_energy": "S 81%, Nb 17%"}, {"frequency_cm-1": 163, "symmetry": "B2g", "relative_intensity": null, "raman_active": true, "kinetic_energy": "S 80%, Nb 18%"}, {"frequency_cm-1": 164, "symmetry": "Ag", "relative_intensity": null, "raman_active": true, "kinetic_energy": "S 99%"}, {"frequency_cm-1": 168, "symmetry": "Au", "relative_intensity": null, "raman_active": false, "kinetic_energy": "S 99%"}, {"frequency_cm-1": 199, "symmetry": "B1u (∥ c)", "relative_intensity": 3, "raman_active": false, "kinetic_energy": "S 91%"}, {"frequency_cm-1": 202, "symmetry": "B1g", "relative_intensity": null, "raman_active": true, "kinetic_energy": "S 92%"}, {"frequency_cm-1": 203, "symmetry": "B2u (∥ b)", "relative_intensity": 3, "raman_active": false, "kinetic_energy": "S 90%"}, {"frequency_cm-1": 203, "symmetry": "B2g", "relative_intensity": null, "raman_active": true, "kinetic_energy": "S 90%"}, {"frequency_cm-1": 251, "symmetry": "Ag", "relative_intensity": null, "raman_active": true, "kinetic_energy": "S 100%"}, {"frequency_cm-1": 251, "symmetry": "Au", "relative_intensity": null, "raman_active": false, "kinetic_energy": "S 100%"}, {"frequency_cm-1": 255, "symmetry": "B3u (∥ a)", "relative_intensity": 9, "raman_active": false, "kinetic_energy": "S 82%"}, {"frequency_cm-1": 256, "symmetry": "B3g", "relative_intensity": null, "raman_active": true, "kinetic_energy": "S 81%"}, {"frequency_cm-1": 413, "symmetry": "Au", "relative_intensity": null, "raman_active": false, "kinetic_energy": "S 100%", "motion": "stretches Nb–S"}, {"frequency_cm-1": 413, "symmetry": "Ag", "relative_intensity": null, "raman_active": true, "kinetic_energy": "S 100%", "motion": "stretches Nb–S"}, {"frequency_cm-1": 414, "symmetry": "B3u (∥ a)", "relative_intensity": 100, "raman_active": false, "kinetic_energy": "S 63%, Nb 37%", "motion": "stretches Nb–S"}, {"frequency_cm-1": 420, "symmetry": "B3g", "relative_intensity": null, "raman_active": true, "kinetic_energy": "S 64%, Nb 35%", "motion": "stretches Nb–S"}, {"frequency_cm-1": 422, "symmetry": "B2u (∥ b)", "relative_intensity": 58, "raman_active": false, "kinetic_energy": "S 64%, Nb 36%", "motion": "stretches Nb–S"}, {"frequency_cm-1": 426, "symmetry": "B1u (∥ c)", "relative_intensity": 42, "raman_active": false, "kinetic_energy": "S 65%, Nb 35%", "motion": "stretches Nb–S"}, {"frequency_cm-1": 427, "symmetry": "B2g", "relative_intensity": null, "raman_active": true, "kinetic_energy": "S 65%, Nb 35%", "motion": "stretches Nb–S"}, {"frequency_cm-1": 439, "symmetry": "B1g", "relative_intensity": null, "raman_active": true, "kinetic_energy": "S 66%, Nb 33%", "motion": "stretches Nb–S"}]}, "structure": {"origin_choice": 2, "cell": {"a": 5.934, "b": 14.034, "c": 24.375}, "sites": [["Cs", "16g", 0.125, 0.125, 0.4453], ["Ag", "8a", 0.125, 0.125, 0.125], ["Nb", "8b", 0.125, 0.125, 0.625], ["S", "32h", 0.0924, 0.2786, 0.9297]], "relaxed_in": "r²SCAN+rVV10", "starting_structure": "a measured one from the Crystallography Open Database"}, "ground_state": {"method": "r²SCAN+rVV10", "program": "dft", "energy_above_hull_meV_per_atom": 0, "magnetic_order": "none"}, "notes_on_the_results": {"notes": ["The Born charges, as means over directions and each element's atoms, are 1.34 for Cs, 0.36 for Ag, 2.43 for Nb and −1.37 for S. A line's dipole needn't follow from the mean Born charges, since their principal values run from 1.59 to 3.62 for Nb and from −2.50 to −0.65 for S.", "The lowest vibration at Γ, at 16 cm⁻¹, is too near zero to tell whether the crystal would distort."]}, "run_times": {"this_property": ["r²SCAN+rVV10 finite-difference Γ-point phonons with their ground state (16 atoms, 40 k-points): 74 s on 16 vCPUs (AMD EPYC).", "r²SCAN DFPT permittivity and Born charges with their ground state (16 atoms, 40 k-points, further k-points of its own for the field's response): 33 s on 16 vCPUs (AMD EPYC).", "Together these used 29 vCPU-minutes."]}}